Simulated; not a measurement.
{"formula": "Cs2CuCl3", "space_group": "C2/c", "property": "band gap", "method": {"name": "HSE06, without phonons or spin–orbit coupling, but for the values that name the coupling", "program": "dft"}, "notes": ["The remaining notes are on the crystal's structure and ground state.", "r²SCAN binds monovalent Cu in halides too weakly against divalent Cu and the metal, by 0.3 to 0.5 eV for each Cu atom in our tests against measurement. So it makes the real CuCl, CuBr and CuI unstable, and halides with less Cu too stable."], "structure": {"cell": {"a": 11.016, "b": 8.253, "c": 9.224, "beta": 115.12}, "sites": [["Cs", "8f", 0.152, 0.2001, 0.1608], ["Cu", "4e", 0, 0.5848, 0.25], ["Cl", "4e", 0, 0.8552, 0.25], ["Cl", "8f", 0.1487, 0.4465, 0.4561]], "relaxed_in": "r²SCAN+rVV10", "starting_structure": "a calculated one from the Alexandria database"}, "values": {"band_gap_eV": 4.35, "gap_type": "direct", "valence_top_at": "Γ", "conduction_bottom_at": "Γ", "least_direct_gap_eV": 4.35, "band_gap_with_spin_orbit_eV": 4.29}, "ground_state": {"method": "r²SCAN+rVV10", "program": "dft", "energy_above_hull_meV_per_atom": 17, "band_gap_eV": 3.02, "magnetic_order": "none"}, "notes_on_the_results": {"notes": ["The gap with spin–orbit coupling is HSE06's, less the 0.06 eV that the coupling takes from the gap in r²SCAN on this structure."], "on_the_method": {"known_error": "In our tests on ten ionic halides to which it gave 4 to 6 eV, HSE06 was 1.1 to 2.6 eV narrower than the measured band gap."}}, "run_times": {"this_property": ["HSE06 single point with band energies (12 atoms, 16 k-points, bands at 3 k-points): 22 s on 16 vCPUs (Intel Xeon).", "r²SCAN single point, 2 runs (12 atoms): 8 s (36 k-points) and 15 s (100 k-points) on 4 vCPUs.", "r²SCAN single point with band energies (12 atoms, 36 k-points, bands at 61 k-points): 16 s on 16 vCPUs (Intel Xeon).", "r²SCAN single point with band energies (12 atoms, 36 k-points, bands at 6 k-points): 7 s on 4 vCPUs (AMD EPYC).", "r²SCAN+SOC single point with band energies (12 atoms, 36 k-points, with a search for the band edges over many further k-points): 17 s on 16 vCPUs (Intel Xeon).", "Together these used 17 vCPU-minutes.", "Of these, the runs added for a study of the band edges with spin–orbit coupling (methods run: r²SCAN, r²SCAN+SOC) used 11 vCPU-minutes.", "A calculation may also rest on runs that weren't added for it."]}}